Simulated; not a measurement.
{"formula": "YTi4Co5", "space_group": "P4/mmm", "property": "magnetic ground state among collinear orders", "method": {"name": "r²SCAN", "program": "dft", "known_error": "On metals of V to Ni other than oxides and halides in our tests, it told rightly whether a magnet has a net moment or is an antiferromagnet in 82 of 96, made strong magnets' net moments 14% too large on average, and gave moments to 13 of 22 that have no magnetic order. Its competing phases and elements may have used any of our builds. Put on one zero, their energies agreed within 0.13 meV per atom in nine of ten, but about one magnetic run in fifty ended in another state."}, "notes": ["The moments are spins alone, and a site's is that within a sphere whose radius is about 0.4 of its atom's shortest bond.", "A label such as Ti1 counts that element's sites, in the structure's order.", "The polarisation is averaged over about 0.1 eV.", "Moments that are too large can reverse the polarisation's sign, as they do in iron.", "r²SCAN puts the magnetic metals Cr, Fe and Co too low in energy beside many of their compounds, so one that has been made can seem unstable, most of all where that element is among its competing phases.", "In our tests r²SCAN made most magnetic metals' net moments too large, a few by over half. A weak moment can be several times too large, and even a large one may not be real."], "caution": "Some of these results are doubtful; see the notes after them.", "structure": {"cell": {"a": 3.045, "c": 15.517}, "sites": [["Y", "1a", 0, 0, 0], ["Ti", "2g", 0, 0, 0.2125], ["Ti", "2g", 0, 0, 0.4046], ["Co", "1d", 0.5, 0.5, 0.5], ["Co", "2h", 0.5, 0.5, 0.1283], ["Co", "2h", 0.5, 0.5, 0.3112]], "relaxed_in": "r²SCAN", "starting_structure": "a calculated one from the Alexandria database"}, "values": {"magnetic_order": "ferromagnetic", "kind_of_order_is_decided_in_this_method": false, "net_moment_μB_per_formula_unit": 4.08, "magnetisation_T": 0.33, "site_moments_μB": {"Y": -0.13, "Ti1": -0.34, "Ti2": -0.34, "Co1": 1.47, "Co2": 1.31, "Co3": 1.4}, "spin_polarisation_at_fermi_level_percent": 62, "list_of_orders": [{"order": "parallel spins", "energy_meV_per_magnetic_atom": 0}, {"order": "spins opposed in all of the Co2–Co3 pairs at 2.84 Å, none of the Co1–Co3 pairs at 2.92 Å and none of the Co2–Co2 pairs at 3.98 Å", "energy_meV_per_magnetic_atom": 6.9}, {"order": "spins opposed in none of the Co2–Co3 pairs at 2.84 Å, none of the Co1–Co3 pairs at 2.92 Å and all of the Co2–Co2 pairs at 3.98 Å", "energy_meV_per_magnetic_atom": 7.7}]}, "ground_state": {"method": "r²SCAN", "program": "dft", "energy_above_hull_meV_per_atom": 32}, "notes_on_the_results": {"notes": ["By their coarse meshes of k-points, the list's energies can be several meV off.", "The magnetic order is undecided, since the lowest states are too close to rank with confidence. One of them has opposed spins and no net moment, and the values are for another. The opposed moments on Ti are too small to count in the order's name, and over 0.5 μB they would make it ferrimagnetic.", "No state is clearly lower than this one, of those found from 27 collinear starts. The list's distances and energies, per Co, are from rougher runs with fewer k-points, on the structure relaxed from parallel spins. With the two compared states relaxed and with the full k-points, the best other state (spins opposed in none of the Co2–Co3 pairs at 2.84 Å, none of Co1–Co3 at 2.92 Å and all of Co2–Co2 at 3.98 Å) lies 0.3 meV per Co lower. That is so slight that parallel spins are shown by convention. The list leaves out further states, from +32 up."]}}